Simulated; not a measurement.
{"formula": "Cu2CdSnTe3S", "space_group": "Cm", "property": "point defect", "of": {"defect": "S vacancy"}, "method": {"name": "HSE06 supercell at one k-point, with the atoms held where r²SCAN+rVV10 left them after a search in PBEsol, and corrected for its size", "program": "VASP 6.6.1, with our DFT code for the band gap and the permittivities, and pydefect 0.10.1 for the correction", "known_error": "Seven anion vacancies' levels were 0.5 eV from measured ones on average."}, "notes": ["The remaining notes are on the crystal's structure and ground state.", "The ground state's two gaps alone don't show whether spin–orbit coupling has inverted the bands.", "r²SCAN+rVV10 puts Cu's and Ag's filled d levels too high, so such a compound's gap is typically 0.6 to 1.1 eV too narrow, and can close."], "caution": "Some of these results are doubtful; see the notes after them.", "structure": {"cell": {"a": 8.544, "b": 8.569, "c": 7.3, "beta": 125.2}, "sites": [["Cu", "4b", 0, 0.2241, 0], ["Cd", "2a", 0.4687, 0, 0.4588], ["Sn", "2a", 0.0053, 0, 0.4693], ["Te", "2a", 0.6062, 0, 0.1873], ["Te", "4b", 0.1336, 0.25, 0.763], ["S", "2a", 0.101, 0, 0.2046]], "relaxed_in": "r²SCAN+rVV10", "starting_structure": "a calculated one from the Open Quantum Materials Database"}, "values": {"host_band_gap_eV": 0.73, "stable_charges": [0], "further_charges_may_be_stable": true, "transition_levels": []}, "ground_state": {"method": "r²SCAN+rVV10", "program": "our DFT code", "energy_above_hull_meV_per_atom": 32, "magnetic_order": "none"}, "notes_on_the_results": {"notes": ["Charges from +2 to 0 were calculated, in a supercell of 48 atoms whose images lie 11.3 Å apart. There, at one mean-value k-point, away from Γ, VASP relaxed six defect structures with PBEsol, and then, with r²SCAN+rVV10, the best at each charge that the defect held. A relaxation stops, often at its first step in the second functional, once it is predicted to gain under 4 meV more in the first or 8 meV in the second, and that gain is counted. One that runs out of steps may have up to 50 meV left. The size correction (after Kumagai and Oba) uses a static permittivity of 12.5 to 14.3 by axis, from our DFT code's perturbation theory with r²SCAN. That functional gives this crystal a direct gap of only 0.22 eV, so the permittivity is a rough one, from a coarse k-mesh that avoids the points of high symmetry.", "VASP then ran HSE06 on one of the defect's structures and on the perfect cell, with the atoms held. Those are the states that were stable in r²SCAN or might become so, and the hybrid hasn't tested any other charge. The valence-band top is the perfect cell's highest level, moved by r²SCAN's step from its k-point to the true top, and the gap of 0.7 eV is HSE06's by our DFT code. These values leave out spin–orbit coupling, which narrows the ground state's gap by 0.08 eV.", "The defect is neutral at every Fermi level, with no level found in the gap. No positive state was found to be stable in the gap. No negative state was found to be stable in the gap.", "Counting from the valence-band top, the study from r²SCAN+rVV10's energies, in the same gap, has no level in the gap.", "At a charge of 0, its 2 nearest Cu (at first 2.28 Å away) move about 0.85 Å outwards, its nearest Sn (at first 2.49 Å away) moves about 0.55 Å inwards, and its nearest Cd (at first 2.57 Å away) moves about 0.05 Å inwards.", "No run was made at a negative charge, since the search stops where PBEsol shows no level of the defect's own for more electrons, so such a state isn't ruled out."]}, "run_times": {"this_property": ["Our DFT code, r²SCAN single point, 2 runs (8 atoms): 8 s (45 k-points) and 16 s (180 k-points) on 4 vCPUs (AMD EPYC).", "Our DFT code, r²SCAN single point with band energies (8 atoms, 5×5×5 k-mesh, bands at 172 k-points): 20 s on 16 vCPUs (AMD EPYC).", "Our DFT code, r²SCAN single point with band energies, 2 runs (8 atoms, 5×5×5 k-mesh): 13 s (bands at 10 k-points) and 15 s (bands at 15 k-points) on 4 vCPUs (AMD EPYC).", "Our DFT code, HSE06 single point with band energies, 2 runs (8 atoms, 75 k-points): 96 s (bands at 5 k-points) and 2.2 min (bands at 3 k-points) on 16 vCPUs.", "Our DFT code, HSE06 single point (8 atoms, 75 k-points): 1.9 min on 16 vCPUs (Intel Xeon).", "Our DFT code, r²SCAN single point with band energies (8 atoms, 100 k-points, bands at 4 k-points): 23 s on 4 vCPUs (Intel Xeon 6975P-C).", "Our DFT code, r²SCAN DFPT permittivity and Born charges with their ground state (8 atoms, 45 k-points): 7.6 min on 4 vCPUs (AMD EPYC 9R45).", "Our DFT code, r²SCAN DFPT Γ-point phonons with their ground state (8 atoms, 45 k-points): 41 min on 4 vCPUs (Intel Xeon 6975P-C).", "pydefect, finite-size charge corrections, 3 runs: 2 to 3 s each on 4 vCPUs (Intel Xeon), summing to 8 s.", "Its runs, timed or not, include those on the perfect crystal, and the semilocal search for the defect's structures."]}}